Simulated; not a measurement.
{"formula": "PuFeC2", "space_group": "P4/nmm", "property": "Bader charges", "method": {"name": "r²SCAN, with Bader's analysis of the density", "program": "our DFT code", "known_error": "In our tests on over 100 crystals, our DFT code's and VASP's mean charges of an element differed by 0.01 e in the median, and by about 0.3 e at most, in perchlorates, where our DFT code's match a calculation with all the electrons."}, "notes": ["Sites are numbered by element in the order of the structure's list, and are given only where an element's atoms differ by 0.05 e or more.", "A Bader charge is not an oxidation state: in a salt it's usually smaller, and in an alloy it also counts how the atoms share the space.", "Our own script averages the atoms' charges, and gives any maximum of the density on a bond between two like atoms of a non-metal or metalloid to those atoms.", "Electrons between the atoms, as in an electride, count as an atom's unless the density has a maximum there.", "The values leave out spin–orbit coupling.", "The remaining notes are on the crystal's structure and ground state.", "A real form can lie above another if it is made at high pressure or temperature. DFT can also misrank two forms, as r²SCAN puts rutile above anatase, and hcp Co above bcc.", "r²SCAN puts the magnetic metals Cr, Fe and Co too low in energy beside many of their compounds, so one that has been made can seem unstable, most of all where that element is among its competing phases.", "A partly filled 5f shell has several states in r²SCAN, and a calculation can end in one that is up to 0.1 eV per atom above the lowest, with another gap and another ranking of the magnetic orders. In our tests, r²SCAN's volumes for metals with moments on plutonium ran from 6% too small to 10% too large.", "The ground state's moments on plutonium are the spins alone, without the orbital moments that spin–orbit coupling brings. The real moments on plutonium, and their order, may be quite different, and in many such metals they vanish.", "DFT can miss strong correlation in the 5f bands of plutonium, so the real states at the Fermi level may be quite different.", "r²SCAN can give a metal moments that are too large, or that the real one lacks, and can choose the wrong order."], "caution": "The crystal's structure or ground state is in some doubt; see the notes after the results.", "values": {"mean_charges_e": {"Pu": 1.62, "Fe": 0.53, "C": -1.07}, "charges_of_unlike_sites_e": {"C1": -1.11, "C2": -1.03}, "mean_basin_volumes_Å3": {"Pu": 16.9, "Fe": 10.4, "C": 10.0}}, "structure": {"origin_choice": 2, "cell": {"a": 3.53, "c": 7.599}, "sites": [["Pu", "2c", 0.25, 0.25, 0.3325], ["Fe", "2a", 0.75, 0.25, 0], ["C", "2c", 0.25, 0.25, 0.646], ["C", "2c", 0.25, 0.25, 0.8343]], "relaxed_in": "r²SCAN", "starting_structure": "a calculated one from the Materials Project"}, "ground_state": {"method": "r²SCAN", "program": "our DFT code", "energy_above_hull_meV_per_atom": 90, "magnetic_order": "antiferromagnetic"}, "notes_on_the_results": {"notes": ["The remaining notes are on the crystal's structure and ground state.", "Another structure of this formula, one built by analogy in space group Amm2, lies 20 meV per atom below the crystal.", "In its magnetic order, a distortion strains the crystal by up to 2.0% and shifts atoms by up to 0.04 Å, which is averaged out in the structure that is given."]}, "run_times": {"this_property": ["Our DFT code, r²SCAN single point with Bader charges (16 atoms, 480 k-points, spin-polarised): 55 s on 16 vCPUs (AMD EPYC)."]}}